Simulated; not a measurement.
{"formula": "CsAlSiO4", "space_group": "Pna2_1", "property": "lattice thermal conductivity", "of": {"temperature_K": 600}, "method": {"name": "the phonons' Boltzmann equation with three-phonon, four-phonon and isotope scattering, and wave-like tunnelling between branches, on forces from r²SCAN", "program": "The DFT code, phono3py 4.13 and FourPhonon 1.3, with our own scripts for the force constants", "known_error": "In our tests near 300 K, some in PBEsol, crystals that were too anharmonic for this method or had imaginary modes came out at 0.3 to 4 times the measured value."}, "notes": ["An element's sites are numbered in the order in which the structure lists them.", "Wavevectors q are in the reciprocal axes of the conventional cell.", "The remaining notes are on the crystal's structure and ground state.", "The gap in r²SCAN is typically 20 to 30% too narrow, by our tests."], "caution": "Some of these results are doubtful; see the notes after them.", "structure": {"cell": {"a": 8.938, "b": 9.445, "c": 5.435}, "sites": [["Cs", "4a", 0.0007, 0.2017, 0], ["Al", "4a", 0.1833, 0.5842, -0.0087], ["Si", "4a", 0.19, 0.4154, 0.491], ["O", "4a", 0.0099, 0.4116, 0.4908], ["O", "4a", 0.2483, 1.0132, 0.7661], ["O", "4a", 0.2474, 0.7563, 0.9552], ["O", "4a", 0.2481, 0.9808, 0.2486]], "relaxed_in": "r²SCAN", "starting_structure": "a measured one from the Crystallography Open Database"}, "values": {"conductivity_W_per_m_K": null}, "ground_state": {"method": "r²SCAN", "program": "dft", "energy_above_hull_meV_per_atom": 0, "magnetic_order": "none"}, "notes_on_the_results": {"notes": ["The conductivity isn't settled, since the calculation gives its phonons a mean width of 12.0% of their frequencies, which is too wide for the method, whose limit is 8%. That width may be the method's error, since the crystal has stiff bonds, with phonons up to 1159 cm⁻¹, and where such bonds swing, as in a molecular ion, this method can overstate four-phonon scattering. Without four-phonon scattering, whose calculated rates are unsure once they are so high, the mean width would be 5.8%. The fitted force constants give no imaginary phonon.", "The solution itself came to 1.38 W/(m K), as a mean over directions. That and the figures below may be far off, and count as no values. In our tests, crystals that were too anharmonic mostly came out at 0.4 to 0.9 times their measured conductivities, but CuI at 4 times. The force constants were fitted to the forces in 70 randomly displaced supercells, with Born charges found by perturbation theory with r²SCAN.", "By direction, the solution came to 0.89 W/(m K) along a, 1.65 along b and 1.61 along c.", "The heat capacity is 2.22 MJ/(m³ K). In displacements as large as classical thermal motion's, the cubic forces are 20% of the harmonic ones. The strongest bonds set that figure, which says little of a loosely held atom. Over all the modes, most of which carry little heat, the phonons' widths are on average 12.0% of their frequencies, and would be 5.8% without four-phonon scattering. Four-phonon collisions make 33% of the scattering of those that carry the heat.", "Half of the heat is carried by phonons below 187 cm⁻¹, and nine tenths below 583, in a spectrum that reaches 1159 and whose widest gap runs from 750 to 961. Half is carried by free paths of over 0.79 nm, in modes that hold 8.2% of the heat capacity. Half is carried by phonons that are faster than 2.7 km/s, and half by those that live longer than 0.31 ps. These medians follow whichever modes still carry the heat, so more scattering can raise them.", "By frequency, in steps of 100 cm⁻¹ from zero, the shares of the heat are 31, 21, 17, 7, 6, 9 and 5%, with 3% above 700. By branch, counted from the lowest at each wavevector, the first 6 carry 6, 15, 4, 1, 0 and 0%, and the other 78 together 75%.", "These are the 8 modes with the largest shares of the heat on this mesh of 225 wavevectors, each with its number of equivalent wavevectors, its frequency, speed and lifetime, and their joint share: branch 2 at q = (0, 1/5, 0), ×2, 23 cm⁻¹, 3.0 km/s, 13 ps, 2.8%; branch 2 at q = (0, 0, 1/9), ×2, 25 cm⁻¹, 3.3 km/s, 12 ps, 2.8%; branch 2 at q = (0, 1/5, 1/9), ×4, 28 cm⁻¹, 2.6 km/s, 7.0 ps, 2.0%; branch 2 at q = (1/5, 0, 1/9), ×4, 33 cm⁻¹, 2.6 km/s, 5.2 ps, 1.5%; branch 2 at q = (1/5, 1/5, 1/9), ×8, 36 cm⁻¹, 2.2 km/s, 4.4 ps, 1.5%; branch 2 at q = (1/5, 0, 0), ×2, 23 cm⁻¹, 2.7 km/s, 8.1 ps, 1.5%; branch 2 at q = (1/5, 1/5, 0), ×4, 31 cm⁻¹, 2.6 km/s, 4.0 ps, 1.1%; branch 1 at q = (0, 0, 1/9), ×2, 18 cm⁻¹, 2.7 km/s, 6.5 ps, 1.1%. The modes nearest Γ also stand for the longer waves that the mesh misses, so their shares, and those of the lowest frequencies, depend on the mesh. The four-phonon rates are sampled at random, so the lifetime and share of a mode that is scattered mostly that way can be far off.", "It would be 30% higher without four-phonon scattering, the same with one isotope of each element, and 1% lower by relaxation times, which treat every collision as resisting the flow. Tunnelling between modes gives 55% of it, or 0.75 W/(m K), which is left out of the shares of the heat above. Our own correction for the longest sound waves, which phono3py's mesh samples poorly, gives 3% of the conductivity. In grains of 100 nm, whose walls scatter every phonon, it is 1.35 W/(m K), or 98% as much. That includes 0.76 W/(m K) of tunnelling, which was calculated again with the walls' scattering added to the modes' widths. Of the heat in those grains, tunnelling aside, half is carried below 198 cm⁻¹ and nine tenths below 588, and the lowest three branches carry 21%. With tunnelling, the conductivity within such a grain is 0.87 W/(m K) along a, 1.61 along b and 1.57 along c. Tunnelling isn't calculated again for the mean values without four-phonon scattering and with one isotope of each element, but is held at 0.75 W/(m K).", "By the fitted force constants, the lowest optical mode at Γ is 45 cm⁻¹, with 50% of its kinetic energy on Cs and 35% on O (19% on O3); and the lowest mode of the waves that double the cell, at q = (0, 1/2, 1/2), is 35 cm⁻¹, with 48% of its kinetic energy on O (20% on O3), 30% on Cs, 11% on Si and 10% on Al. Under 40 cm⁻¹ the fit can be off by tens of cm⁻¹, and can hide a weak instability. A mode can be low because its atoms are heavy, so these shares needn't show which atom is held most loosely.", "At 600 K its phonons are strongly damped. Heat then also shifts their frequencies, which is left out, and can change the value by a third or more. The widths and the four-phonon share may be too high, and the conductivity too low, since the crystal has stiff bonds, with phonons up to 1159 cm⁻¹, and where such bonds swing, as in a molecular ion, this method can overstate four-phonon scattering.", "A separate calculation of its harmonic spectrum, by frozen waves, found no imaginary mode at its own wavevectors."]}, "run_times": {"this_property": ["Drawing of randomly displaced supercells: 3 s on 4 vCPUs (AMD EPYC).", "r²SCAN single point, 74 runs: from 6 s (84 atoms, 4 k-points) to 24 s (140 atoms, 4 k-points) on 16 vCPUs (AMD EPYC), summing to 18 min.", "r²SCAN DFPT permittivity and Born charges with their ground state (28 atoms, 24 k-points, further k-points of its own for the field's response): 26 s on 16 vCPUs (AMD EPYC).", "phono3py and FourPhonon, phonon Boltzmann transport with three-phonon scattering and randomly sampled four-phonon processes, after a fit of force constants to given forces (28 atoms, 225 three-phonon q-points): 6.7 min on 16 vCPUs (AMD EPYC).", "Together these used 6.7 vCPU-hours."]}}